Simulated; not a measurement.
{"formula": "BeO", "space_group": "P6_3mc", "property": "relaxed structure and ground state", "method": {"name": "vdW-DF-cx", "program": "VASP 6.6.1", "in_general": "The crystal is relaxed with density functional theory in VASP, a plane-wave PAW code, using vdW-DF-cx, a nonlocal van der Waals functional, with spin. DFT starts from a learned potential's guess (PET-MAD or PET-OMat) where that lies near the starting structure, and from the starting structure too where the guess goes far. A few collinear magnetic orders are tried wherever a moment survives, and the relaxation keeps the starting symmetry unless such an order lowers it. All this is at 0 K, for perfectly ordered crystals, without zero-point energy, spin–orbit coupling or a Hubbard U. VASP gives the energies, forces and stresses, and our own optimiser moves the atoms and the cell, with the stress corrected for the finite cutoff."}, "structure": {"cell": {"a": 2.706, "c": 4.395}, "sites": [["Be", "2b", "1/3", "2/3", 0], ["O", "2b", "1/3", "2/3", 0.3777]], "relaxed_in": "vdW-DF-cx", "starting_structure": "a measured one from the Crystallography Open Database", "before_relaxation": {"space_group": "P6_3mc", "cell": {"a": 2.698, "c": 4.38}, "sites": [["Be", "2b", "1/3", "2/3", 0], ["O", "2b", "1/3", "2/3", 0.378]]}}, "values": {"volume_Å3_per_atom": 6.97, "density_g_per_cm3": 2.98, "formation_energy_eV_per_atom": -2.869, "band_gap_eV": 7.52, "least_direct_gap_eV": 7.52, "magnetic_order": "none"}, "measured": ["Measured at an unlisted temperature: a = 2.698 Å and c = 4.380 Å (Wyckoff, Crystal Structures, volume 1, 1963; COD 9008861). The relaxed volume is 0.9% larger. In the measured cell, the relaxed fractional coordinates put every atom within 0.01 Å of its measured place."], "notes_on_the_results": {"notes": ["Relaxed BeO: space group P6_3mc, 4 atoms in the primitive cell, 6.97 Å³ per atom, 2.98 g/cm³", "Neighbours: Be has 4 O (3 at 1.65 and 1 at 1.66 Å) [BeO₄ tetrahedron]. O has 4 Be (3 at 1.65 and 1 at 1.66 Å). The shortest Be–Be distance is 2.70 Å.", "Formation energy: −2.869 eV per atom, from hcp Be (space group P6_3/mmc) and O₂ molecules.", "Magnetism: no moments survive from a start with parallel spins.", "Band gap (vdW-DF-cx): 7.52 eV, direct, at Γ."]}, "run_times": {"this_calculation": ["VASP, vdW-DF-cx single point, 2 runs (4 atoms): 8 s (847 k-points) and 14 s (245 k-points, spin-polarised, light settings) on 16 vCPUs (AMD EPYC).", "The learned potential PET-OMat, finite-difference Hessian to precondition DFT's relaxation (4 atoms): 10 s on 4 vCPUs (AMD EPYC).", "VASP, vdW-DF-cx relaxation (4 atoms, 245 k-points, 3 steps): 14 s on 16 vCPUs (AMD EPYC).", "VASP, vdW-DF-cx single point with band energies (4 atoms, 486 k-points, bands at 177 k-points): 14 s on 16 vCPUs (AMD EPYC).", "Together these used 14 vCPU-minutes."]}}